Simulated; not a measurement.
{"formula": "RbCeGeS4", "space_group": "P2_1/m", "property": "effective masses", "method": {"name": "r²SCAN+rVV10 without spin–orbit coupling or phonons, as the bare bands' conductivity masses, averaged over each edge's carriers at 300 K", "program": "The DFT code and BoltzTraP2 26.3.1"}, "notes": ["A carrier's mass is the harmonic mean over directions.", "The distance to the next band is the least at one k-point, among the states within 0.1 eV of the edge.", "The masses are averaged over magnetic domains.", "The moments are held in their order, which a real crystal may have lost at 300 K. Another order, even of nearly the same energy, can halve or double a heavy mass.", "Values are capped at 50 mₑ. A heavier mass is only rough, and the interpolation's noise can make it far too light.", "The remaining notes are on the crystal's structure and ground state.", "r²SCAN leaves the 4f electron of trivalent Ce at the Fermi level, which can make an insulator a metal. A partly filled 4f shell has several states in r²SCAN, and a calculation can end in one that is up to 0.1 eV per atom above the lowest.", "r²SCAN+rVV10 can choose the wrong magnetic order, or give one to a crystal that really has none."], "caution": "Some of these results are doubtful; see the notes after them.", "structure": {"cell": {"a": 6.606, "b": 6.65, "c": 8.956, "beta": 108.07}, "sites": [["Rb", "2e", 0.234, 0.25, 0.4368], ["Ce", "2e", 0.2637, 0.25, 0.9465], ["Ge", "2e", 0.7122, 0.25, 0.8193], ["S", "2e", 0.9101, 0.25, 0.0699], ["S", "2e", 0.9092, 0.25, 0.663], ["S", "4f", 0.4915, 0.5077, 0.7829]], "relaxed_in": "r²SCAN+rVV10", "starting_structure": "a calculated one from the Alexandria database"}, "values": {"electron_mass_mₑ": "over 50", "electron_masses_by_direction_mₑ": {"along b": "over 50", "along a": "over 50", "normal to the ab plane": "over 50"}, "electron_density_of_states_mass_mₑ": 28, "effective_density_of_conduction_states_at_300_K_per_cm3": 3.7e+21, "distance_to_the_next_conduction_band_of_its_spin_eV": 0.01, "hole_mass_mₑ": "over 50", "hole_masses_by_direction_mₑ": {"along b": "over 50", "along a": "over 50", "normal to the ab plane": "over 50"}, "hole_density_of_states_mass_mₑ": 23, "effective_density_of_valence_states_at_300_K_per_cm3": 2.8e+21, "distance_to_the_next_valence_band_of_its_spin_eV": 0.02}, "ground_state": {"method": "r²SCAN+rVV10", "program": "dft", "energy_above_hull_meV_per_atom": 0, "magnetic_order": "antiferromagnetic"}, "notes_on_the_results": {"notes": ["Electrons: 120 mₑ along b, 230 along a and 1600 normal to the ab plane, with a harmonic mean of 230. Their density-of-states mass, with all bands and valleys, is 28.0 mₑ. At the edge's own wavevector, the next band of its spin lies 0.02 eV higher. Among the states within 0.1 eV of the edge, that vertical distance falls to about 0.01 eV.", "Holes: 480 mₑ along b, 500 along a and 7800 normal to the ab plane, with a harmonic mean of 710. Their density-of-states mass, with all bands and valleys, is 23.0 mₑ. At the edge's own wavevector, the next band of its spin lies 0.04 eV lower. Among the states within 0.1 eV of the edge, that vertical distance falls to about 0.02 eV.", "HSE06 puts a band edge in another valley, so the masses may differ from these.", "The gap of these bands, 1.00 eV, is well under HSE06's, 3.19, so their edges may be other states than the real ones, or have other shapes.", "The conduction band may be cerium's 4f, which r²SCAN misplaces.", "The magnetic cell is twice as large as the crystal's primitive cell. That folds the bands, so the next band can be the same one, brought from another wavevector.", "The interpolation failed our checks on a uniform k-mesh of 75 points, so these masses are from one of 600, with any finer points near the band edges.", "The remaining notes are on the crystal's structure and ground state.", "Beside the open 4f shell of trivalent Ce, the gap in r²SCAN+rVV10 usually opens at the 4f levels, and one of this size was typically a third of HSE06's in our tests."], "on_the_method": {"known_error": "We have no test on magnets or on bands as narrow as its electrons' and holes', whose masses depend strongly on the functional, and whose real carriers often hop as small polarons."}}, "run_times": {"this_property": ["r²SCAN+rVV10 single point with band energies, 16 runs (28 atoms, 48 k-points, spin-polarised): from 96 s (bands at 1 k-point) to 6.8 min (bands at 293 k-points) on 16 vCPUs, summing to 70 min.", "BoltzTraP2, band interpolation and Boltzmann transport, 3 runs (28 atoms, 18 bands): from 4 s (76 irreducible k-points) to 6 s (851 irreducible k-points) on 4 vCPUs (Intel Xeon), summing to 15 s.", "Together these used 19 vCPU-hours."]}}